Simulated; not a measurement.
{"material": "amorphous Nb₂O₅", "defect": "interstitial Ag", "method": "These results are calculated by density functional theory, in the hybrid HSE06 unless a key names another functional. The film is modelled by 6 periodic cells, with no surface, which were chosen from 8 for a low energy and a wide gap. First the learned potential PET-MAD-S 1.6 quenched them from the melt at about 60 K/ps, with springs to keep hot anions from pairing. r²SCAN then aged each by keeping whichever of over 100 local disturbances lowered it, and r²SCAN+rVV10 relaxed it to zero stress. Plain r²SCAN then relaxed its atoms once more. Each site is a random hollow of a cell. The film only relaxes about the defect, and isn't melted or annealed with it, so an impurity that was there during growth may be bonded otherwise. The search can move the defect by a bond or more, and to another place at each charge. Our plane-wave PAW DFT code relaxed each charge at fixed volume and spin, first in r²SCAN (500 eV) from distorted starts and from the neighbouring charges' structures, and then in HSE06 (450 eV) from the best of those, at Γ. Spin–orbit coupling and zero-point motion are left out. Charged cells have Kumagai and Oba's correction, and vertical levels that of Gake et al., both in our own code, with the film's dielectric constants from perturbation theory in r²SCAN, at Γ in one to three of its cells.", "known_error": "In our tests, mostly on vacancies, H and main-group guests in oxides and nitrides, a site's thermodynamic level in HSE06 moved by 0.05 eV in VASP at the same structures (root mean square), by 0.2 in a cell four times as large, and by 0.2 with 60% more starts, which moved a mean of six sites by 0.1. Most hardly moved, and a few by 1 eV or more. Those starts moved HSE06's vertical levels by 0.4 eV, and formation energies in both HSE06 and r²SCAN by 0.2, apart from two sites in Si₃N₄. Where we compared them, HSE06's gaps of such cells lay from about 1.5 eV under measured ones (SiO₂ and AlN) to about 1 over (Nb₂O₅), so whether a level near an edge is in a real film's gap isn't settled.", "check_against_measurements": "In HSE06, eleven vertical levels in amorphous oxides were 0.9 eV from measured absorption, photoemission and detrapping energies (root mean square), which misses our bar of 0.6, though an absorption also has the attraction that these leave out. The error in a change was 1.2 eV, against 2.1 for predicting none. HSE06's thermodynamic levels in two silicate glasses failed against redox potentials in melts: under 80% of pairs were in order, and changes were worse than predicting none. A melt compensates each charge and these cells don't, and the errors follow the defect's charge, by about 1 eV for each unit.", "warnings": ["Some of these results are doubtful; see the notes after them."], "definitions": "A level is the Fermi level at which two relaxed charges are equal in energy, whatever barrier lies between them. A vertical level keeps the atoms of its first charge, and has no attraction between electron and hole. Each method's edges are its own highest filled and lowest empty levels of the same cell with nothing added. They can be tail states, and they and the film's own traps can lie on the miscoordinated atoms that a fast quench leaves. U is the level at which a charge gains an electron less that at which it loses one. It is given only at sites where every carrier is on or beside the defect, and the spin on the Ag changes in both steps with no bond between anions made or broken, so its mean needn't be the difference of the mean levels. A carrier counts as spread if under about half of it lies in a sphere of 15 atoms' volume. So small a cell can't hold a shallow, hydrogen-like state. A state with no unpaired electron is spin-restricted. Each method has its own state of each charge, which is the lowest that it found, except that one with a spread carrier has to be 0.7 eV lower to count, and one with a carrier trapped elsewhere 0.5 eV. Charges that weren't tried can be lower, as the film itself can trap further carriers. A bond is any contact within 0.45 Å of the covalent radii's sum that no third atom bridges at over 80°. Formation energies have the Fermi level at the method's own valence edge, and exchange atoms with fcc Ag. They leave out what the glass itself gained, where undoing the defect shows a gain. If the Ag held all the change, its formal valence would be the charge. An atom's spin or share is that in its Voronoi cell.", "charges_tried": ["+3", "+2", "+1", "0", "−1"], "site": "6 of 6", "place_angstrom": [4.03, 4.5, 7.33], "the_host_cells_atoms_by_number_of_bonds_in_r2scan": {"Nb": {"5": 9, "6": 20, "7": 1}, "O": {"2": 53, "3": 22}}, "structure_before_relaxing_made_from_the_r2scan_host": {"lattice_angstrom": [[11.808, 0.078, 0.172], [0.081, 12.061, 0.189], [0.17, 0.193, 11.564]], "positions_angstrom": {"Nb1": [1.4, 2.1, 8.36], "Nb2": [10.5, 6.53, 1.92], "Nb3": [9.65, 1.28, 10.69], "Nb4": [4.35, 5.59, 1.29], "Nb5": [10.53, -0.18, 7.41], "Nb6": [2.66, 8.62, 11.53], "Nb7": [7.25, 11.59, 5.54], "Nb8": [3.78, 3.42, 11.04], "Nb9": [8.13, 6.07, 8.19], "Nb10": [0.38, 10.86, 0.09], "Nb11": [7.42, 11.78, 2.17], "Nb12": [10.66, 3.67, 7.76], "Nb13": [3.9, 12.07, 6.89], "Nb14": [3.47, 6.8, 9.14], "Nb15": [1.7, 10.19, 8.16], "Nb16": [0.68, 6.82, 7.58], "Nb17": [5.21, 10.24, 10.02], "Nb18": [7.76, 9.81, 8.14], "Nb19": [9.31, 5.23, 4.68], "Nb20": [3.85, 11.84, 0.8], "Nb21": [2.68, 10.87, 4.25], "Nb22": [6.18, 6.66, 3.49], "Nb23": [5.4, 8.5, 6.5], "Nb24": [10.26, 8.27, 10.38], "Nb25": [0.39, 8.08, 4.06], "Nb26": [10.78, 11.49, 3.69], "Nb27": [6.91, 3.83, 10.69], "Nb28": [8.99, 3.09, 1.9], "Nb29": [7.23, 8.33, 1.03], "Nb30": [9.76, 2.01, 5.07], "O31": [9.65, 0.31, 9.01], "O32": [8.76, 11.16, 7.08], "O33": [6.53, 8.37, 2.99], "O34": [4.56, 5.55, 3.13], "O35": [7.86, 4.0, 0.78], "O36": [9.3, 9.25, 8.92], "O37": [8.95, 4.15, 8.1], "O38": [3.13, 1.52, 7.48], "O39": [3.54, 11.09, 2.6], "O40": [8.52, 8.05, 11.17], "O41": [2.12, 8.45, 7.82], "O42": [8.92, 11.32, 3.78], "O43": [4.06, 8.52, 9.94], "O44": [11.63, 10.32, 7.73], "O45": [5.38, 2.93, 10.02], "O46": [1.07, 11.57, 3.88], "O47": [8.59, 12.14, 0.4], "O48": [10.52, 1.47, 3.41], "O49": [10.65, 0.1, 5.48], "O50": [1.2, 9.24, 1.0], "O51": [8.76, 3.35, 3.97], "O52": [7.39, 7.77, 7.79], "O53": [10.42, 3.85, 5.63], "O54": [1.55, 10.18, 10.07], "O55": [5.68, 9.51, 8.2], "O56": [1.85, -0.2, 0.31], "O57": [0.6, 7.28, 5.76], "O58": [7.88, 1.55, 2.22], "O59": [11.63, 7.89, 9.05], "O60": [11.06, 9.59, 4.28], "O61": [0.93, 3.16, 7.03], "O62": [9.0, 7.5, 2.02], "O63": [0.61, 0.41, 8.04], "O64": [2.15, 5.81, 8.1], "O65": [5.83, 7.07, 5.28], "O66": [11.31, 5.48, 7.65], "O67": [4.27, 9.58, 5.63], "O68": [11.33, 2.8, 9.3], "O69": [7.06, 9.7, 6.09], "O70": [6.43, 11.58, 3.91], "O71": [2.22, 11.02, 6.42], "O72": [6.16, 9.24, 11.4], "O73": [7.09, 10.8, 9.58], "O74": [10.04, 2.34, 0.6], "O75": [3.72, 12.33, 5.03], "O76": [10.76, 6.7, 0.09], "O77": [7.69, 5.64, 3.65], "O78": [3.58, 10.91, 8.48], "O79": [8.21, 2.59, 10.23], "O80": [10.92, 9.77, 11.18], "O81": [10.13, 4.73, 2.36], "O82": [9.44, 6.61, 9.2], "O83": [2.89, 4.44, 0.81], "O84": [3.63, 1.73, 0.57], "O85": [8.56, 5.84, 6.23], "O86": [6.29, 6.77, 12.87], "O87": [10.43, 6.61, 4.22], "O88": [5.85, 12.08, 6.72], "O89": [8.09, 1.23, 5.4], "O90": [7.86, 10.03, 1.57], "O91": [5.8, 11.97, 1.4], "O92": [12.19, 7.25, 2.57], "O93": [4.55, 7.18, 7.61], "O94": [3.89, 10.16, 11.7], "O95": [3.44, 7.24, 1.1], "O96": [5.35, 4.08, 0.52], "O97": [11.53, 12.59, 11.05], "O98": [1.99, 9.0, 4.07], "O99": [11.13, 11.21, 1.91], "O100": [4.16, 5.46, 10.14], "O101": [2.41, 2.93, 9.84], "O102": [6.97, 5.29, 9.54], "O103": [1.99, 7.28, 10.41], "O104": [4.86, 12.02, 10.57], "O105": [10.28, 1.85, 7.01], "Ag106": [4.03, 4.5, 7.33]}}, "gap_in_hse06_ev": 4.32, "gap_in_r2scan_ev": 3.23, "levels": [{"charges": "+3/+2", "above_valence_edge_in_hse06_ev": 1.69, "below_conduction_edge_in_hse06_ev": 2.63, "above_valence_edge_in_r2scan_ev": 0.62}, {"charges": "+2/+1", "above_valence_edge_in_hse06_ev": 1.05, "below_conduction_edge_in_hse06_ev": 3.27, "above_valence_edge_in_r2scan_ev": 0.5}, {"charges": "+1/0", "above_valence_edge_in_hse06_ev": 3.95, "below_conduction_edge_in_hse06_ev": 0.37, "above_valence_edge_in_r2scan_ev": 3.09, "notes_on_hse06": ["Here a carrier lies mainly on the film's atoms beyond the defect's first neighbours at charge 0, in a trap that the film has anyway or that the defect made."]}, {"charges": "0/−1", "above_valence_edge_in_hse06_ev": 4.01, "below_conduction_edge_in_hse06_ev": 0.31, "notes_on_hse06": ["Here a carrier lies mainly on the film's atoms beyond the defect's first neighbours at charge 0 and −1, in a trap that the film has anyway or that the defect made."]}, {"charges": "+3/+1", "above_valence_edge_in_hse06_ev": 1.37, "below_conduction_edge_in_hse06_ev": 2.95, "above_valence_edge_in_r2scan_ev": 0.56}], "vertical_levels": [{"from_charge": "+2", "to_charge": "+1", "above_valence_edge_in_hse06_ev": 2.23, "below_conduction_edge_in_hse06_ev": 2.09}, {"from_charge": "+1", "to_charge": "+2", "above_valence_edge_in_hse06_ev": -0.03, "below_conduction_edge_in_hse06_ev": 4.34, "notes_on_hse06": ["Here it lies within the valence band."]}], "states_in_hse06": [{"charge": "+3", "unpaired_electrons": 0, "carriers": "on or beside the defect", "lowest_of_the_charges_tried_at_fermi_levels": "below 1.37 eV", "formation_energy_in_r2scan_ev": -2.59, "correction_included_in_hse06_ev": 0.97, "bonds_of_the_added_Ag": "O at 2.17, O at 2.19 Å", "new_bonds_between_anions": ["O38–O75 at 1.42 Å"], "other_minima": [{"uncorrected_energy_over_this_in_hse06_ev": 0.96, "unpaired_electrons": 2}, {"uncorrected_energy_over_this_in_hse06_ev": 1.14, "unpaired_electrons": 0}], "unpaired_electrons_tried_in_either_method": [0, 2], "starts": {"HSE06": 3, "r²SCAN": 24}, "largest_force_ev_per_angstrom": 0.023, "relaxed_positions_of_atoms_that_moved_over_0.15_angstrom": {"Nb1": [0.77, 1.87, 9.24], "Nb3": [9.5, 1.3, 10.63], "Nb4": [4.25, 5.66, 1.03], "Nb7": [7.52, 11.45, 5.38], "Nb8": [3.72, 3.14, 11.3], "Nb13": [4.46, 11.23, 6.85], "Nb14": [3.47, 6.98, 9.17], "Nb19": [9.05, 5.2, 4.79], "Nb20": [3.82, 11.68, 1.01], "Nb22": [6.02, 6.54, 3.33], "Nb23": [5.67, 8.29, 6.5], "Nb27": [6.73, 3.74, 10.66], "O33": [6.42, 8.26, 2.94], "O34": [4.39, 5.58, 2.91], "O35": [7.7, 3.87, 0.72], "O37": [8.98, 4.27, 8.22], "O38": [3.69, 0.95, 6.13], "O39": [3.68, 11.15, 2.82], "O40": [8.58, 8.25, 11.18], "O43": [3.97, 8.76, 9.88], "O45": [5.17, 2.9, 10.02], "O51": [8.97, 3.39, 3.87], "O52": [7.23, 7.85, 7.85], "O53": [10.24, 3.89, 5.81], "O55": [5.56, 9.84, 8.02], "O61": [0.86, 3.09, 7.81], "O62": [8.81, 7.3, 1.97], "O63": [0.77, 0.37, 8.13], "O65": [5.67, 7.02, 5.17], "O67": [4.57, 9.64, 5.7], "O68": [10.82, 2.79, 9.54], "O69": [7.29, 9.61, 6.05], "O70": [6.54, 11.47, 3.87], "O71": [2.41, 10.81, 6.31], "O75": [4.01, 12.32, 5.09], "O76": [10.8, 6.97, 0.15], "O77": [7.46, 5.46, 3.7], "O78": [3.53, 11.17, 8.51], "O79": [7.99, 2.41, 10.21], "O80": [10.92, 9.97, 11.05], "O81": [10.14, 4.69, 1.92], "O82": [9.33, 6.69, 9.28], "O83": [2.8, 4.4, 0.65], "O84": [3.63, 1.61, 0.91], "O85": [8.35, 5.87, 6.35], "O87": [10.18, 6.41, 4.15], "O88": [6.22, 11.97, 6.63], "O89": [8.24, 1.23, 5.34], "O92": [12.09, 7.19, 2.71], "O94": [3.91, 10.09, 11.92], "O95": [3.27, 7.26, 1.03], "O96": [5.22, 3.97, 0.5], "O97": [11.68, 12.79, 10.97], "O100": [4.33, 5.98, 10.37], "O101": [2.28, 2.48, 10.17], "O104": [4.84, 11.95, 10.7], "O105": [10.43, 1.87, 7.04], "Ag106": [2.55, 2.78, 6.48]}}, {"charge": "+2", "unpaired_electrons": 1, "carriers": "on or beside the defect", "formation_energy_in_r2scan_ev": -1.96, "correction_included_in_hse06_ev": 0.66, "bonds_of_the_added_Ag": "O at 2.02, O at 2.06, O at 2.10 Å", "atoms_with_most_spin": [{"atom": "Ag106", "spin": 0.51}, {"atom": "O61", "spin": 0.23, "from_the_added_atom_angstrom": 2.1, "bonds": "Nb at 1.97, Ag at 2.06, Nb at 2.09 Å"}, {"atom": "O38", "spin": 0.1, "from_the_added_atom_angstrom": 2.0, "bonds": "Nb at 1.78, Ag at 2.02 Å"}], "other_minima": [{"uncorrected_energy_over_this_in_hse06_ev": 2.19, "unpaired_electrons": 1, "carriers": "some trapped elsewhere in the film"}], "unpaired_electrons_tried_in_either_method": [1], "starts": {"HSE06": 3, "r²SCAN": 23}, "largest_force_ev_per_angstrom": 0.043, "relaxed_positions_of_atoms_that_moved_over_0.15_angstrom": {"Nb1": [0.92, 1.85, 9.48], "Nb4": [4.34, 5.68, 1.43], "Nb5": [10.29, -0.23, 7.36], "Nb7": [7.15, 11.69, 5.68], "Nb8": [3.8, 3.37, 11.35], "Nb13": [3.81, 12.31, 6.83], "Nb15": [1.89, 10.3, 8.18], "Nb24": [10.25, 8.44, 10.33], "O33": [6.69, 8.36, 3.08], "O34": [4.56, 5.68, 3.24], "O38": [3.47, 1.97, 6.99], "O40": [8.59, 8.28, 11.17], "O42": [9.12, 11.42, 3.38], "O44": [11.75, 10.73, 7.93], "O45": [5.31, 2.88, 10.19], "O48": [10.77, 1.48, 3.51], "O49": [10.52, -0.04, 5.42], "O51": [9.0, 3.36, 3.9], "O54": [1.67, 10.08, 10.07], "O55": [5.65, 9.38, 8.26], "O56": [1.94, -0.16, 0.07], "O57": [0.39, 7.35, 5.78], "O61": [0.91, 3.04, 7.91], "O63": [1.5, 0.47, 8.57], "O64": [2.21, 5.79, 7.9], "O67": [4.15, 9.46, 5.59], "O68": [10.86, 2.72, 9.51], "O69": [6.92, 9.76, 6.16], "O70": [6.61, 11.62, 3.98], "O71": [2.21, 11.19, 6.43], "O75": [3.86, 12.23, 4.96], "O76": [10.82, 6.95, 0.05], "O78": [3.7, 11.0, 8.4], "O80": [10.96, 9.98, 11.03], "O81": [10.2, 4.73, 2.03], "O83": [2.92, 4.44, 1.03], "O84": [3.68, 1.67, 0.79], "O87": [10.43, 6.48, 4.13], "O88": [5.79, 12.22, 6.78], "O97": [11.63, 12.78, 10.95], "O99": [11.38, 11.37, 1.83], "O100": [4.03, 5.36, 10.05], "O101": [2.29, 2.86, 10.3], "O104": [4.96, 11.92, 10.67], "O105": [10.52, 1.74, 7.0], "Ag106": [2.76, 3.82, 7.41]}}, {"charge": "+1", "unpaired_electrons": 0, "carriers": "on or beside the defect", "lowest_of_the_charges_tried_at_fermi_levels": "above 1.37 eV and below 3.95 eV", "formation_energy_in_r2scan_ev": -1.47, "correction_included_in_hse06_ev": 0.26, "bonds_of_the_added_Ag": "O at 2.15, O at 2.23, O at 2.41 Å", "unpaired_electrons_tried_in_either_method": [0, 2], "starts": {"HSE06": 3, "r²SCAN": 17}, "largest_force_ev_per_angstrom": 0.019, "relaxed_positions_of_atoms_that_moved_over_0.15_angstrom": {"Nb1": [0.89, 1.92, 9.39], "Nb4": [4.35, 5.74, 1.13], "Nb5": [10.32, -0.22, 7.37], "Nb6": [2.56, 8.71, 11.46], "Nb8": [3.77, 3.22, 11.47], "Nb13": [4.0, 12.28, 6.81], "Nb14": [3.56, 6.93, 9.19], "Nb15": [1.91, 10.39, 8.22], "Nb20": [3.88, 11.68, 0.97], "Nb27": [6.76, 3.79, 10.69], "O34": [4.51, 5.69, 3.0], "O37": [9.07, 4.2, 8.18], "O38": [3.67, 1.87, 7.07], "O40": [8.58, 8.23, 11.17], "O41": [2.06, 8.61, 7.8], "O43": [3.99, 8.68, 9.88], "O44": [11.76, 10.69, 7.91], "O45": [5.17, 2.95, 10.12], "O48": [10.67, 1.45, 3.47], "O51": [8.95, 3.36, 3.91], "O61": [0.88, 3.04, 7.89], "O63": [1.4, 0.46, 8.55], "O64": [2.29, 5.88, 8.09], "O66": [11.46, 5.44, 7.74], "O68": [10.8, 2.74, 9.54], "O71": [2.27, 11.17, 6.43], "O75": [3.84, 12.29, 4.93], "O76": [10.81, 6.95, 0.11], "O78": [3.73, 11.06, 8.44], "O79": [7.99, 2.45, 10.27], "O80": [10.95, 9.96, 11.05], "O81": [10.13, 4.75, 2.06], "O84": [3.66, 1.6, 0.99], "O97": [11.63, 12.79, 10.98], "O100": [4.37, 5.9, 10.41], "O101": [2.27, 2.78, 10.37], "O105": [10.48, 1.77, 7.02], "Ag106": [3.07, 3.92, 7.38]}}, {"charge": "0", "unpaired_electrons": 1, "carriers": "some trapped elsewhere in the film", "lowest_of_the_charges_tried_at_fermi_levels": "above 3.95 eV and below 4.01 eV", "formation_energy_in_r2scan_ev": 1.62, "bonds_of_the_added_Ag": "O at 2.16, O at 2.24, O at 2.40 Å", "atoms_with_most_spin": [{"atom": "Nb10", "spin": 0.53, "from_the_added_atom_angstrom": 6.9, "bonds": "O at 1.98, O at 1.98, O at 1.98, O at 2.02, O at 2.04, O at 2.11 Å"}, {"atom": "Nb26", "spin": 0.11, "from_the_added_atom_angstrom": 7.4, "bonds": "O at 1.81, O at 1.92, O at 2.01, O at 2.02, O at 2.08, O at 2.10 Å"}], "unpaired_electrons_tried_in_either_method": [1], "starts": {"HSE06": 3, "r²SCAN": 13}, "largest_force_ev_per_angstrom": 0.033, "relaxed_positions_of_atoms_that_moved_over_0.15_angstrom": {"Nb1": [0.94, 1.92, 9.39], "Nb4": [4.37, 5.75, 1.11], "Nb5": [10.34, -0.22, 7.38], "Nb6": [2.59, 8.72, 11.44], "Nb7": [7.35, 11.53, 5.4], "Nb8": [3.84, 3.21, 11.46], "Nb13": [4.07, 12.26, 6.76], "Nb14": [3.6, 6.94, 9.17], "Nb15": [1.93, 10.38, 8.21], "Nb20": [3.78, 11.69, 0.97], "O34": [4.54, 5.69, 2.98], "O37": [9.08, 4.19, 8.15], "O38": [3.76, 1.85, 7.05], "O39": [3.51, 10.94, 2.69], "O43": [4.01, 8.7, 9.85], "O44": [11.78, 10.69, 7.91], "O45": [5.25, 2.96, 10.12], "O61": [0.92, 3.01, 7.87], "O63": [1.43, 0.44, 8.56], "O64": [2.33, 5.87, 8.09], "O66": [11.51, 5.42, 7.76], "O68": [10.86, 2.78, 9.55], "O71": [2.29, 11.17, 6.42], "O75": [3.82, 12.29, 4.9], "O78": [3.77, 11.06, 8.41], "O79": [8.05, 2.5, 10.27], "O84": [3.76, 1.62, 1.0], "O88": [6.0, 12.06, 6.59], "O97": [11.67, 12.82, 11.0], "O100": [4.41, 5.92, 10.41], "O101": [2.34, 2.76, 10.35], "O105": [10.47, 1.79, 7.04], "Ag106": [3.11, 3.88, 7.39]}}, {"charge": "−1", "unpaired_electrons": 2, "carriers": "some trapped elsewhere in the film", "lowest_of_the_charges_tried_at_fermi_levels": "above 4.01 eV", "correction_included_in_hse06_ev": -0.24, "bonds_of_the_added_Ag": "O at 2.15, O at 2.23, O at 2.40 Å", "atoms_with_most_spin": [{"atom": "Nb5", "spin": 0.7, "from_the_added_atom_angstrom": 6.1, "bonds": "O at 1.84, O at 1.99, O at 2.00, O at 2.01, O at 2.06 Å"}, {"atom": "Nb10", "spin": 0.54, "from_the_added_atom_angstrom": 6.8, "bonds": "O at 1.96, O at 1.97, O at 1.99, O at 2.02, O at 2.04, O at 2.12 Å"}, {"atom": "Nb26", "spin": 0.11, "from_the_added_atom_angstrom": 7.4, "bonds": "O at 1.82, O at 1.91, O at 2.00, O at 2.04, O at 2.05, O at 2.12 Å"}], "other_minima": [{"uncorrected_energy_over_this_in_hse06_ev": 0.23, "unpaired_electrons": 0}, {"uncorrected_energy_over_this_in_hse06_ev": 0.49, "unpaired_electrons": 0}], "unpaired_electrons_tried_in_either_method": [0, 2], "starts": {"HSE06": 5, "r²SCAN": 15}, "largest_force_ev_per_angstrom": 0.016, "relaxed_positions_of_atoms_that_moved_over_0.15_angstrom": {"Nb1": [0.9, 1.88, 9.39], "Nb4": [4.37, 5.74, 1.09], "Nb7": [7.37, 11.55, 5.42], "Nb8": [3.81, 3.2, 11.45], "Nb13": [4.07, 12.24, 6.77], "Nb14": [3.61, 6.95, 9.16], "Nb15": [1.93, 10.33, 8.2], "Nb20": [3.79, 11.68, 0.96], "O34": [4.53, 5.66, 2.97], "O37": [9.08, 4.2, 8.15], "O38": [3.74, 1.84, 7.06], "O39": [3.52, 10.93, 2.68], "O43": [4.02, 8.7, 9.84], "O44": [11.83, 10.58, 7.9], "O45": [5.2, 2.99, 10.1], "O61": [0.9, 3.01, 7.9], "O63": [1.38, 0.42, 8.52], "O64": [2.35, 5.84, 8.1], "O66": [11.52, 5.41, 7.74], "O68": [10.82, 2.74, 9.55], "O75": [3.82, 12.29, 4.91], "O78": [3.77, 11.05, 8.42], "O79": [7.99, 2.48, 10.26], "O81": [10.1, 4.77, 2.21], "O84": [3.75, 1.62, 1.0], "O88": [5.99, 12.06, 6.6], "O97": [11.65, 12.79, 10.99], "O100": [4.43, 5.94, 10.42], "O101": [2.31, 2.71, 10.37], "O105": [10.47, 1.79, 7.04], "Ag106": [3.11, 3.85, 7.45]}}], "notes_on_the_results": {"warnings": ["A later check found that this learned potential's quench tends to leave Nb₂O₅ too open. We haven't tested how that affects the defects."]}}